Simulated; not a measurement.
{"formula": "Y5CuAg4", "space_group": "P4/mmm", "property": "Bader charges", "method": {"name": "r²SCAN, with Bader's analysis of the density", "program": "our DFT code", "known_error": "In our tests on over 100 crystals, our DFT code's and VASP's mean charges of an element differed by 0.01 e in the median, and by about 0.3 e at most, in perchlorates, where our DFT code's match a calculation with all the electrons."}, "notes": ["A Bader charge is not an oxidation state: in a salt it's usually smaller, and in an alloy it also counts how the atoms share the space.", "Our own script averages the atoms' charges, and gives any maximum of the density on a bond between two like atoms of a non-metal or metalloid to those atoms.", "Electrons between the atoms, as in an electride, count as an atom's unless the density has a maximum there."], "structure": {"cell": {"a": 3.59, "c": 18.023}, "sites": [["Y", "1a", 0, 0, 0], ["Y", "2g", 0, 0, 0.2033], ["Y", "2g", 0, 0, 0.4073], ["Cu", "1d", 0.5, 0.5, 0.5], ["Ag", "2h", 0.5, 0.5, 0.1017], ["Ag", "2h", 0.5, 0.5, 0.3046]], "relaxed_in": "r²SCAN", "starting_structure": "a calculated one from the Alexandria database"}, "values": {"mean_charges_e": {"Y": 1.57, "Cu": -1.58, "Ag": -1.57}, "mean_basin_volumes_Å3": {"Y": 17.1, "Cu": 26.3, "Ag": 30.1}}, "ground_state": {"method": "r²SCAN", "program": "our DFT code", "energy_above_hull_meV_per_atom": 7, "magnetic_order": "none"}, "run_times": {"this_property": ["Our DFT code, r²SCAN single point with Bader charges (10 atoms, 392 k-points): 35 s on 4 vCPUs (AMD EPYC)."]}}